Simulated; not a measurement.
{"formula": "RbCrUO6(NO3)", "space_group": "P2_1/c", "property": "orbital make-up of the electronic states", "method": {"name": "r²SCAN, with Löwdin's projections of the states", "program": "our DFT code", "known_error": "In our tests on 61 crystals, our DFT code and VASP agreed within 0.05 eV on a centre and 1 point on a share nine times in ten, but another choice of orbitals often changes a share by 10 to 60% of itself, and typically moves a centre by 0.1 eV, or by 0.3 for an early metal's d and 0.7 for a metal's p."}, "notes": ["Our DFT code projects the states on free atoms' orbitals, made orthogonal by Löwdin's method, and our own script averages over energy, so counts and shares are approximate.", "A shell's centre is the mean energy of the middle 80% of its filled states, over all its element's atoms, and its marks are the means around their 10% and 90% points. Its count includes its share of the bonds, so a formally empty shell has one too.", "What a shell has below the lowest energy that is counted, as in the 2s bands of N, O and F, is left out, so its count can be short.", "Energies are from the valence-band top, and states are counted down to −12 eV, or −17 for Rb 4p. A shell may have gaps between its marks, so its centre is a mean and needn't be a level. Weight in a distant band can pull a mark far out, and the centre too.", "In reality the 5f states of U are much changed by spin–orbit coupling and by correlation, which are left out, so their figures are only a rough guide.", "The shares of the highest filled and the lowest empty state are means over any states that are degenerate with them. Those within 0.3 eV can differ, since a flatter band nearby can outweigh that state.", "The rest of the states lies in shells that aren't named, such as most elements' outer s, or in no orbital, as between the atoms. Most metals' empty p shells aren't projected on, so their neighbours' counts and shares take in part of that weight.", "The d shell of U is wide enough to take in part of the neighbours' states, so its weight in the filled states can be too high.", "These states are calculated without spin–orbit coupling, which would split Rb 4p.", "The remaining notes are on the crystal's structure and ground state.", "Where empty 5f levels set the gap, that in r²SCAN can be far narrower than a hybrid functional's, and we haven't tested it against measurement.", "With spin–orbit coupling a gap in r²SCAN is usually too narrow, so it needn't be nearer the real one than the gap without."], "caution": "The crystal's structure or ground state is in some doubt; see the notes after the results.", "structure": {"cell": {"a": 10.018, "b": 7.366, "c": 14.31, "beta": 122.61}, "sites": [["Rb", "4e", 0.1747, 0.0657, 0.1812], ["Cr", "4e", 0.3652, 0.5719, 0.3173], ["U", "4e", 0.326, 0.7031, 0.047], ["N", "4e", 0.1354, 0.1275, 0.4404], ["O", "4e", 0.053, 0.2412, 0.8948], ["O", "4e", 0.1443, 0.6729, 0.4857], ["O", "4e", 0.1799, 0.0209, 0.3921], ["O", "4e", 0.1844, 0.0856, 0.5405], ["O", "4e", 0.2325, 0.0783, 0.7776], ["O", "4e", 0.33, 0.6954, 0.2089], ["O", "4e", 0.3634, 0.7059, 0.4093], ["O", "4e", 0.459, 0.5284, 0.6265], ["O", "4e", 0.4934, 0.0787, 0.3871]], "relaxed_in": "r²SCAN", "starting_structure": "a calculated one from the Materials Project"}, "values": {"filled_shells": {"Rb 4p": {"electrons_per_atom": 6.0, "centre_eV": -7.96, "lower_mark_eV": -8.1, "upper_mark_eV": -7.5}, "Cr 3d": {"electrons_per_atom": 3.9, "centre_eV": -3.72, "lower_mark_eV": -4.4, "upper_mark_eV": -2.6}, "U 6d": {"electrons_per_atom": 1.6, "centre_eV": -3.07, "lower_mark_eV": -5.4, "upper_mark_eV": -1.8}, "U 5f": {"electrons_per_atom": 2.6, "centre_eV": -1.53, "lower_mark_eV": -3.4, "upper_mark_eV": -0.2}, "N 2p": {"electrons_per_atom": 1.8, "centre_eV": -7.48, "lower_mark_eV": -7.7, "upper_mark_eV": -6.9}, "O 2p": {"electrons_per_atom": 4.5, "centre_eV": -2.18, "lower_mark_eV": -5.8, "upper_mark_eV": -0.5}}, "shares_within_0.3_eV_of_the_valence_band_top_percent": {"O 2p": 84, "U 5f": 11, "U 6d": 1, "the rest": 4}, "shares_within_0.3_eV_of_the_conduction_band_bottom_percent": {"U 5f": 66, "Cr 3d": 19, "O 2p": 11, "U 6d": 1, "the rest": 2}, "shares_of_the_highest_filled_state_percent": {"O 2p": 71, "U 5f": 22, "the rest": 7}, "shares_of_the_lowest_empty_state_percent": {"U 5f": 54, "Cr 3d": 28, "O 2p": 14, "U 6d": 2, "the rest": 2}}, "ground_state": {"method": "r²SCAN", "program": "our DFT code", "energy_above_hull_meV_per_atom": 0, "magnetic_order": "none"}, "notes_on_the_results": {"notes": ["The highest energy at which Rb 4p holds most of the states is −7.83 eV, and the next band begins 0.20 eV above that.", "The remaining notes are on the crystal's structure and ground state.", "The ground state's band edges weren't searched for again with spin–orbit coupling, so its gap with that may be too wide."]}, "run_times": {"this_property": ["Our DFT code, r²SCAN single point with density of states (52 atoms, 36 k-points, 240-point k-mesh for the density of states): 4.4 min on 16 vCPUs (AMD EPYC)."]}}